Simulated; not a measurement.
{"formula": "BiCuO3", "space_group": "Pnma", "property": "orbital make-up of the electronic states", "method": {"name": "r²SCAN, with Löwdin's projections of the states", "program": "our DFT code", "known_error": "In our tests on 61 crystals, our DFT code and VASP agreed within 0.05 eV on a centre and 1 point on a share nine times in ten, but another choice of orbitals often changes a share by 10 to 60% of itself, and typically moves a centre by 0.1 eV, or by 0.3 for an early metal's d and 0.7 for a metal's p."}, "notes": ["Our DFT code projects the states on free atoms' orbitals, made orthogonal by Löwdin's method, and our own script averages over energy, so counts and shares are approximate.", "A shell's centre is the mean energy of the middle 80% of its filled states, over all its element's atoms, and its marks are the means around their 10% and 90% points. Its count includes its share of the bonds, so a formally empty shell has one too.", "What a shell has below the lowest energy that is counted, as in the 2s bands of N, O and F, is left out, so its count can be short.", "Energies are from the valence-band top, and states are counted down to −12 eV, or −17 for Bi 6s. A shell may have gaps between its marks, so its centre is a mean and needn't be a level. Weight in a distant band can pull a mark far out, and the centre too.", "The shares of the highest filled and the lowest empty state are means over any states that are degenerate with them. Those within 0.3 eV can differ, since a flatter band nearby can outweigh that state.", "The rest of the states lies in shells that aren't named, such as most elements' outer s, or in no orbital, as between the atoms. Most metals' empty p shells aren't projected on, so their neighbours' counts and shares take in part of that weight.", "These states are calculated without spin–orbit coupling, which would split Bi 6p, and could mix or swap the make-up of the band edges.", "The remaining notes are on the crystal's structure and ground state.", "r²SCAN binds monovalent Cu in oxides too weakly against divalent Cu and the metal, by about 0.1 eV for each Cu atom in our test against measurement. So it makes Cu₂O unstable against CuO and Cu, though the real one is stable.", "The ground state's two gaps alone don't show whether spin–orbit coupling has inverted the bands.", "r²SCAN puts Cu's and Ag's filled d levels too high, so such a compound's gap is typically 0.8 to 1.5 eV too narrow, and can close."], "caution": "The crystal's structure or ground state is in some doubt; see the notes after the results.", "values": {"filled_shells": {"Bi 6s": {"electrons_per_atom": 1.7, "centre_eV": -8.16, "lower_mark_eV": -10.1, "upper_mark_eV": -1.3}, "Bi 6p": {"electrons_per_atom": 1.4, "centre_eV": -3.33, "lower_mark_eV": -5.8, "upper_mark_eV": -0.6}, "Cu 3d": {"electrons_per_atom": 9.0, "centre_eV": -3.4, "lower_mark_eV": -5.5, "upper_mark_eV": -1.5}, "O 2p": {"electrons_per_atom": 5.0, "centre_eV": -2.9, "lower_mark_eV": -6.0, "upper_mark_eV": -0.6}}, "shares_within_0.3_eV_of_the_valence_band_top_percent": {"O 2p": 67, "Cu 3d": 14, "Bi 6p": 9, "Bi 6s": 7, "the rest": 3}, "shares_within_0.3_eV_of_the_conduction_band_bottom_percent": {"O 2p": 54, "Cu 3d": 35, "Bi 6p": 3, "Bi 6s": 2, "the rest": 6}, "shares_of_the_highest_filled_state_percent": {"O 2p": 55, "Cu 3d": 18, "Bi 6p": 16, "Bi 6s": 7, "the rest": 4}, "shares_of_the_lowest_empty_state_percent": {"O 2p": 53, "Cu 3d": 35, "Bi 6s": 3, "Bi 6p": 3, "the rest": 6}}, "structure": {"cell": {"a": 8.892, "b": 6.124, "c": 5.299}, "sites": [["Bi", "4c", 0.1832, 0.25, 0.5123], ["Cu", "4a", 0, 0, 0], ["O", "4c", 0.4266, 0.25, 0.6507], ["O", "8d", 0.1701, 0.4963, 0.8163]], "relaxed_in": "r²SCAN", "starting_structure": "a calculated one from the Alexandria database"}, "ground_state": {"method": "r²SCAN", "program": "our DFT code", "energy_above_hull_meV_per_atom": 28, "magnetic_order": "none"}, "notes_on_the_results": {"notes": ["The remaining notes are on the crystal's structure and ground state.", "The crystal's relaxation moved far from the starting structure."]}, "run_times": {"this_property": ["Our DFT code, r²SCAN single point with density of states (20 atoms, 120 k-points, 693-point k-mesh for the density of states): 28 s on 16 vCPUs (AMD EPYC)."]}}